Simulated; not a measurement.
{"material": "amorphous B₅₅C₄₅ at 1.719 g/cm³", "family": "covalent amorphous films", "design": {"base": "C", "second": "B", "second_percent": 55, "third": null, "third_percent": 0, "fourth": null, "fourth_percent": 0, "packing": 60}, "nominal_atomic_percent": {"B": 55.0, "C": 45.0}, "method": "One cell of this glass, which learned potentials quenched from the melt and DFT then relaxed. One cell's values scatter about the glass's. Springs hindered gas molecules from forming while it was hot, and where there is Si they also hinder any O from bonding to C or H. The density is an input. So fast a quench leaves far more dangling bonds than a real film has, and the composition may really crystallise or unmix. VASP then calculated the cells in r²SCAN+rVV10 at one k-point, without spin. A learned potential proposes how the ions follow a strain or a field, and directions in which it slides are pinned. That can leave one cell's modulus a fifth too high. The moduli are Voigt's averages, an upper bound. Neighbours are counted within 0.4 Å of the sum of their covalent radii but not across four-membered rings, and their means are over the atoms other than hydrogen. The mean bond length averages each kind of bond's median, and leaves out bonds to hydrogen. The formation energy is from the elements' crystals and molecules, with no correction. The electrons' responses are plain r²SCAN's. The spectrum is of independent electrons on a finer mesh, with the empty bands raised by HSE06's shift. The index is at 633 nm, from ε∞ in a finite field, with that spectrum's dispersion.", "check_against_measurements": {"summary": "Against measurements on deposited films, at their measured densities, this method's mean error, and its root-mean-square error in a change, were: Young's modulus 15% high and 31% (9 cases, and 4 with no value); index 31% high and 76% (10 cases, and 7 with no value); dielectric constant κ 4% low and 23% (13 cases, and 1 with no value). Over amorphous materials of all sorts, they were 1% high and 2% for 50 bond lengths, and 1% high and 13% for 53 coordination numbers. The index did no better than predicting no change. No formation energy or thermal conductivity was compared.", "properties": {"Young's modulus": {"bar": "missed, with an error in a change of 31%, against a bar of 22% and 143% for predicting no change", "least_change_taken_as_resolved": "37%"}, "dielectric constant κ": {"bar": "missed, with an error in a change of 23%, against a bar of 15% and 40% for predicting no change", "least_change_taken_as_resolved": "27%"}, "mean bond length": {"bar": "missed, with an error in a change of 2.7% among films, against a bar of 2% and 22% for predicting no change", "least_change_taken_as_resolved": "4%"}, "mean coordination number": {"bar": "missed, with an error in a change of 13% (15% among films), against a bar of 10% and 69% for predicting no change", "least_change_taken_as_resolved": "17%"}}, "failed": {"refractive index": "an error in a change of 76%, against a bar of 3.5% and 18% for predicting no change"}}, "atoms_in_the_cell": {"B": 56, "C": 46}, "density_g_per_cm3": 1.719, "youngs_modulus_gpa": 156.421, "mean_coordination": 3.843, "mean_bond_length_angstrom": 1.629, "formation_energy_ev_per_atom": 0.442, "pressure_gpa": -2.518, "bulk_modulus_gpa": 127.067, "shear_modulus_gpa": 60.402, "hse06_gap_between_levels_at_gamma_ev": 0.354, "failures": ["It gave no response to a field. Its gap in r²SCAN is under 0.25 eV, which is too narrow for a finite field."], "structure_from_the_learned_potential": {"cubic_cell_side_angstrom": 10.38, "positions_angstrom": {"B": [[10.378, 0.49, 8.213], [2.641, 1.026, 0.333], [4.699, 6.606, 2.74], [1.669, 8.686, 7.166], [0.295, 6.872, 8.431], [5.789, 7.752, 9.825], [5.223, 10.313, 10.351], [0.677, 0.624, 6.523], [5.763, 2.692, 8.99], [3.02, 9.989, 5.425], [8.376, 9.163, 4.365], [3.288, 2.82, 8.585], [10.073, 0.671, 3.219], [3.173, 6.283, 2.832], [0.442, 1.945, 4.086], [6.37, 9.009, 3.34], [2.065, 8.632, 1.799], [8.98, 1.694, 2.193], [1.32, 1.014, 2.703], [4.547, 9.095, 3.519], [1.139, 9.605, 9.034], [1.86, 0.354, 7.857], [1.669, 6.233, 6.566], [4.98, 5.275, 8.179], [0.575, 4.259, 5.148], [9.774, 5.385, 2.464], [8.557, 8.875, 9.096], [10.114, 3.077, 7.79], [1.162, 4.463, 8.97], [5.833, 3.301, 5.729], [9.701, 2.789, 9.988], [2.102, 10.377, 1.63], [2.747, 6.578, 8.124], [6.366, 9.187, 1.519], [6.59, 0.198, 2.503], [0.796, 7.734, 2.729], [1.577, 6.401, 3.891], [9.594, 3.648, 2.437], [0.99, 2.226, 1.309], [8.072, 3.632, 3.406], [2.496, 7.892, 3.543], [8.631, 7.469, 3.551], [6.42, 7.052, 4.989], [7.583, 4.541, 8.697], [1.772, 4.031, 2.827], [1.954, 9.372, 0.143], [5.385, 7.976, 2.4], [1.775, 2.502, 3.003], [3.594, 10.106, 0.282], [4.907, 2.768, 7.022], [3.669, 8.009, 2.119], [5.217, 1.019, 4.63], [3.795, 7.763, 5.827], [4.051, 0.855, 9.378], [7.185, 0.774, 9.354], [3.312, 8.339, 0.408]], "C": [[7.278, 3.064, 8.771], [1.752, 9.992, 6.323], [4.088, 0.741, 5.677], [5.42, 0.004, 3.482], [8.217, 7.339, 9.013], [9.549, 9.726, 3.645], [6.485, 5.608, 8.695], [1.953, 5.468, 2.432], [7.337, 8.167, 4.339], [1.426, 5.808, 8.213], [9.59, 1.821, 8.627], [7.47, 9.725, 9.692], [6.29, 9.142, 10.327], [8.642, 6.007, 3.275], [6.847, 6.871, 9.134], [3.447, 8.742, 4.567], [1.951, 2.395, 0.106], [9.256, 6.424, 8.807], [8.106, 1.93, 8.843], [4.091, 1.429, 6.867], [3.209, 1.26, 8.057], [4.018, 6.416, 8.963], [5.629, 1.214, 9.568], [1.192, 5.649, 5.248], [6.062, 4.81, 5.721], [7.522, 1.405, 2.674], [0.198, 3.134, 6.268], [2.102, 3.292, 9.453], [6.151, 2.286, 4.613], [7.16, 2.412, 3.637], [0.354, 1.877, 5.684], [7.784, 5.089, 3.889], [10.048, 4.084, 9.11], [6.844, 5.537, 4.822], [4.267, 7.357, 9.904], [0.518, 3.511, 3.673], [0.458, 8.368, 8.085], [2.66, 7.481, 6.862], [5.261, 5.741, 6.567], [9.9, 9.376, 8.415], [9.842, 8.399, 3.259], [0.718, 6.197, 2.398], [4.629, 3.585, 8.31], [9.826, 2.502, 1.177], [9.012, 5.047, 8.897], [5.129, 6.967, 5.886]]}}, "structure_relaxed_by_dft": {"cubic_cell_side_angstrom": 10.38, "positions_angstrom": {"B": [[10.309, 0.465, 8.177], [2.533, 0.954, 0.247], [4.754, 6.564, 2.895], [1.69, 8.75, 7.212], [0.287, 6.854, 8.399], [5.799, 7.755, 9.874], [5.218, 10.29, 10.361], [0.635, 0.63, 6.475], [5.736, 2.677, 8.975], [2.975, 10.019, 5.387], [8.374, 9.172, 4.271], [3.325, 2.829, 8.554], [10.128, 0.663, 3.132], [3.197, 6.31, 2.971], [0.507, 1.99, 4.009], [6.405, 9.02, 3.355], [2.163, 8.631, 1.776], [9.007, 1.769, 2.297], [1.347, 1.016, 2.677], [4.572, 9.089, 3.576], [1.164, 9.576, 9.004], [1.852, 0.342, 7.807], [1.645, 6.235, 6.633], [4.991, 5.299, 8.129], [0.629, 4.269, 5.174], [9.807, 5.362, 2.545], [8.55, 8.833, 9.172], [10.095, 3.04, 7.76], [1.15, 4.429, 8.947], [5.794, 3.344, 5.685], [9.586, 2.814, 10.026], [2.175, 10.35, 1.636], [2.719, 6.567, 8.101], [6.386, 9.055, 1.61], [6.636, 0.183, 2.583], [0.841, 7.717, 2.773], [1.619, 6.407, 3.944], [9.653, 3.586, 2.542], [0.975, 2.384, 1.255], [8.058, 3.604, 3.45], [2.476, 7.919, 3.54], [8.637, 7.463, 3.572], [6.372, 7.078, 4.922], [7.552, 4.55, 8.762], [1.864, 4.035, 2.823], [1.983, 9.399, 0.124], [5.392, 7.931, 2.45], [1.863, 2.493, 2.842], [3.596, 10.158, 0.322], [4.872, 2.765, 6.97], [3.712, 7.861, 2.119], [5.157, 1.068, 4.607], [3.78, 7.787, 5.826], [4.037, 0.837, 9.335], [7.176, 0.761, 9.412], [3.335, 8.319, 0.349]], "C": [[7.238, 3.097, 8.895], [1.72, 10.019, 6.276], [4.015, 0.774, 5.617], [5.431, 10.373, 3.511], [8.23, 7.316, 9.08], [9.589, 9.72, 3.61], [6.465, 5.637, 8.669], [2.011, 5.493, 2.495], [7.346, 8.176, 4.369], [1.406, 5.773, 8.199], [9.477, 1.775, 8.497], [7.489, 9.718, 9.76], [6.309, 9.13, 0.068], [8.613, 6.009, 3.216], [6.848, 6.877, 9.152], [3.397, 8.773, 4.541], [1.902, 2.364, 0.024], [9.278, 6.396, 8.836], [8.09, 1.931, 8.954], [4.062, 1.437, 6.836], [3.208, 1.218, 8.017], [4.004, 6.425, 8.925], [5.619, 1.16, 9.515], [1.25, 5.663, 5.283], [6.04, 4.85, 5.667], [7.541, 1.417, 2.709], [0.191, 3.131, 6.24], [2.097, 3.263, 9.383], [6.097, 2.299, 4.63], [7.176, 2.382, 3.709], [0.323, 1.879, 5.605], [7.697, 5.096, 3.775], [10.038, 4.038, 9.094], [6.721, 5.568, 4.672], [4.312, 7.35, 9.897], [0.628, 3.56, 3.665], [0.436, 8.358, 8.1], [2.656, 7.549, 6.891], [5.276, 5.771, 6.548], [9.877, 9.341, 8.497], [9.892, 8.394, 3.293], [0.755, 6.184, 2.436], [4.633, 3.622, 8.284], [9.8, 2.56, 1.176], [9.008, 5.04, 8.915], [5.123, 7.028, 5.885]]}}, "run_times": ["melt and quenches on learned NEPs in LAMMPS, and an anneal on PET-MAD-S 1.6, 6 runs (98 to 102 atoms): 3,216 to 5,613 s each on 4 vCPUs (AMD EPYC).", "r²SCAN+rVV10 relaxation in VASP, 4 runs (98 to 102 atoms): 411 to 1,648 s each on 16 vCPUs (AMD EPYC, Intel Xeon).", "r²SCAN response to a field in VASP (98 atoms): 959 s on 16 vCPUs (AMD EPYC).", "r²SCAN response to a field in VASP (again, by damped steps, as the Born charges had missed their sum rule) (98 atoms): 4,475 s on 16 vCPUs (AMD EPYC).", "a step, with no result: 374 s on 16 vCPUs (AMD EPYC).", "r²SCAN+rVV10 elastic constants in VASP, 3 runs (98 to 102 atoms): 977 to 1,977 s each on 16 vCPUs (AMD EPYC).", "HSE06 levels in VASP, 3 runs (98 to 102 atoms): 69 to 116 s each on 16 vCPUs (AMD EPYC).", "r²SCAN optical spectrum in VASP, 3 runs (98 to 102 atoms): 180 to 465 s each on 16 vCPUs (AMD EPYC, Intel Xeon).", "r²SCAN response to a field in VASP, with no result, 2 runs: 59 to 62 s each on 16 vCPUs (AMD EPYC).", "r²SCAN+rVV10 elastic constants in VASP, with no result: 226 s on 16 vCPUs (AMD EPYC)."]}